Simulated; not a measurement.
{"material": "amorphous Si₀.₅Sr₀.₅O₁.₀₉N₀.₂₇ on GaN", "family": "amorphous insulators on GaN and silicon carbide", "design": {"channel": "GaN", "host": "Si", "guest": "Sr", "share": 0.5, "nitrogen": 0.2}, "what": "one cell of amorphous Si₀.₅Sr₀.₅O₁.₀₉N₀.₂₇", "formula": "Sr23N12O51Si23", "method": "Quenched from the melt with the learned potential PET-MAD, which also gave the vibrations, and relaxed with its cell in r²SCAN (our DFT code). The gap with vibrations is from one snapshot, so its difference from the gap at rest is noisy. A gap is at Γ. It passes over one filled level for every 20 anions, and up to as many empty ones that are spread over fewer than ten atoms. The optical permittivity is from r²SCAN in VASP.", "check_against_measurements": {"summary": "Barriers for holes were compared with 18 photoemission values from three groups, mostly of simple oxides on GaN. A change of insulator within one group's values was 0.63 eV off, against 1.03 eV for predicting no change, but among the metal oxides alone it was hardly better than predicting no change. Barriers for electrons failed the same check (1.6 eV off, no better than no change), and oxynitrides, the interface's own dipole and the other properties are unchecked.", "properties": {"barrier for holes": {"bar": "missed, with an error in a change of 0.63 eV, where 0.5 was allowed and predicting no change gives 1.03", "least_change_taken_as_resolved": "0.65 eV"}}, "failed": {"barrier for electrons": "an error in a change of 1.63 eV, against a bar of 0.50 and 1.60 for predicting no change"}}, "caveats": ["By our own rule, a cell is partly crystallised if its cations' strongest Bragg peak is over half a perfect crystal's. Glassy ones have 0.15 to 0.4 of it, and some lie between.", "The hybrid's gaps of these glasses can miss those of real films by about 2 eV either way. Silica's is 9.9 eV against a measured 8.9 (Afanas'ev and Stesmans, 2000), and MgO's barriers on GaN are 2.3 eV for holes and 0.1 for electrons, against a measured 1.2 and 2.8 (Supardan and colleagues, 2019)."], "caution": "Some of these results are doubtful; see the notes after them.", "quench_ps": 14.1, "partly_crystallised": false, "density_g_cm3": 3.516, "optical_permittivity_zz": 2.807, "gap_ev": {"r2scan": 3.502, "hse06": 4.404, "dielectric_dependent_pbe0": 6.049, "dielectric_dependent_pbe0_with_vibrations": 5.861}, "cations": {"Si": {"anions_around": 4.0, "median_bond_angstrom": 1.658}, "Sr": {"anions_around": 6.13, "median_bond_angstrom": 2.581}}, "largest_force_left_ev_angstrom": 0.056, "structure_from_learned_potential": {"lattice_angstrom": [[11.96, 0.0, 0.0], [0.0, 11.96, 0.0], [0.0, 0.0, 11.96]], "sites_fractional": [["Si", 0.8974, 0.9495, 0.7148], ["O", 0.2677, 0.9819, 0.0132], ["O", 0.5924, 0.7875, 0.0063], ["Sr", 0.2028, 0.7033, 0.8717], ["Sr", 0.9159, 0.9176, 0.1097], ["O", 0.0288, 0.094, 0.0627], ["N", 0.4889, 0.9264, 0.3351], ["Sr", 0.2192, 0.108, 0.1734], ["Sr", 0.1556, 0.7731, 0.3282], ["O", 0.1806, 0.1481, 0.4734], ["O", 0.8632, 0.2278, 0.1274], ["O", 0.7596, 0.666, 0.6312], ["N", 0.922, 0.0472, 0.2638], ["Sr", 0.4604, 0.3338, 0.3875], ["O", 0.1592, 0.3788, 0.4748], ["Si", 0.5907, 0.884, 0.4217], ["Sr", 0.683, 0.5515, 0.4861], ["Sr", 0.3619, 0.0143, 0.4891], ["O", 0.8117, 0.3954, 0.4008], ["O", 0.4052, 0.6632, 0.6129], ["N", 0.8554, 0.2818, 0.7563], ["O", 0.6332, 0.3459, 0.5169], ["N", 0.1962, 0.7454, 0.6602], ["Sr", 0.9684, 0.4626, 0.5043], ["Si", 0.1578, 0.2601, 0.5419], ["O", 0.499, 0.5923, 0.987], ["Si", 0.5762, 0.922, 0.0435], ["O", 0.1523, 0.5361, 0.9875], ["N", 0.5202, 0.3981, 0.1098], ["O", 0.59, 0.9762, 0.5247], ["N", 0.9875, 0.6756, 0.5982], ["Sr", 0.1359, 0.4157, 0.2613], ["Si", 0.9089, 0.8062, 0.8953], ["Si", 0.8206, 0.4152, 0.7857], ["Sr", 0.957, 0.2711, 0.9543], ["Si", 0.3819, 0.9195, 0.9881], ["Si", 0.38, 0.3912, 0.1335], ["O", 0.7787, 0.1785, 0.4696], ["O", 0.3877, 0.8905, 0.6582], ["Sr", 0.4948, 0.49, 0.7631], ["O", 0.2579, 0.157, 0.866], ["Si", 0.0715, 0.7906, 0.6075], ["O", 0.0203, 0.2576, 0.5856], ["O", 0.0544, 0.587, 0.3602], ["Sr", 0.7077, 0.7411, 0.1939], ["Si", 0.3218, 0.7835, 0.6188], ["O", 0.8935, 0.6951, 0.8092], ["O", 0.868, 0.4518, 0.9105], ["O", 0.3567, 0.7365, 0.2502], ["Si", 0.9453, 0.613, 0.281], ["Si", 0.9656, 0.151, 0.1796], ["O", 0.4599, 0.2752, 0.7551], ["Si", 0.403, 0.6066, 0.2608], ["O", 0.8266, 0.6267, 0.3498], ["N", 0.5008, 0.9967, 0.9511], ["Si", 0.5602, 0.5302, 0.0959], ["O", 0.8035, 0.9021, 0.6329], ["O", 0.2912, 0.5148, 0.8172], ["O", 0.3418, 0.2734, 0.1917], ["O", 0.2739, 0.9355, 0.2693], ["Sr", 0.2391, 0.5227, 0.6128], ["Si", 0.8828, 0.6412, 0.6817], ["O", 0.0611, 0.1812, 0.7833], ["Sr", 0.6104, 0.8322, 0.6751], ["N", 0.3723, 0.7893, 0.935], ["Sr", 0.1095, 0.9993, 0.8902], ["O", 0.9428, 0.5068, 0.1944], ["Sr", 0.7673, 0.3886, 0.1899], ["Si", 0.953, 0.2069, 0.6971], ["N", 0.24, 0.2734, 0.6627], ["Sr", 0.9823, 0.0782, 0.4527], ["O", 0.5305, 0.6119, 0.2081], ["O", 0.0643, 0.2327, 0.2295], ["O", 0.6905, 0.45, 0.7802], ["Si", 0.2316, 0.4515, 0.9214], ["O", 0.6935, 0.5536, 0.0893], ["Si", 0.4431, 0.6986, 0.481], ["Si", 0.4929, 0.721, 0.931], ["O", 0.4036, 0.4111, 0.5884], ["Si", 0.3938, 0.8756, 0.2511], ["N", 0.3293, 0.4986, 0.2152], ["Si", 0.188, 0.2406, 0.7924], ["O", 0.0241, 0.8912, 0.6941], ["O", 0.6829, 0.9517, 0.1154], ["O", 0.1513, 0.352, 0.8663], ["O", 0.422, 0.5889, 0.4001], ["Sr", 0.7181, 0.6173, 0.8999], ["O", 0.3189, 0.3853, 0.0044], ["O", 0.0383, 0.8002, 0.9429], ["Sr", 0.9689, 0.5982, 0.021], ["O", 0.9143, 0.0802, 0.6657], ["O", 0.3303, 0.7832, 0.4743], ["O", 0.8333, 0.7593, 0.0003], ["N", 0.5714, 0.7483, 0.4738], ["Sr", 0.437, 0.2008, 0.9425], ["O", 0.966, 0.7329, 0.2166], ["N", 0.8786, 0.9361, 0.853], ["Si", 0.7237, 0.2952, 0.4274], ["O", 0.5494, 0.694, 0.8114], ["O", 0.8893, 0.5016, 0.6955], ["Si", 0.3888, 0.2852, 0.64], ["O", 0.4469, 0.8959, 0.1218], ["O", 0.0647, 0.8565, 0.4859], ["O", 0.4318, 0.1964, 0.5461], ["Sr", 0.6405, 0.1575, 0.6187], ["O", 0.7115, 0.8805, 0.356], ["Sr", 0.8563, 0.798, 0.467], ["Sr", 0.7142, 0.0741, 0.2802], ["O", 0.6492, 0.2702, 0.3145]]}, "structure_after_r2scan": {"lattice_angstrom": [[11.89, 0.174, -0.068], [0.174, 11.773, -0.097], [-0.068, -0.097, 12.301]], "sites_fractional": [["Si", 0.8978, 0.9503, 0.716], ["O", 0.2611, 0.9846, 0.0203], ["O", 0.5911, 0.7852, 0.0098], ["Sr", 0.205, 0.7025, 0.8676], ["Sr", 0.9169, 0.9171, 0.1083], ["O", 0.0276, 0.0934, 0.0626], ["N", 0.4879, 0.9284, 0.3362], ["Sr", 0.2193, 0.1132, 0.1725], ["Sr", 0.1511, 0.782, 0.3305], ["O", 0.1759, 0.1434, 0.4764], ["O", 0.8589, 0.2298, 0.1212], ["O", 0.7648, 0.6616, 0.6187], ["N", 0.924, 0.0522, 0.2603], ["Sr", 0.4576, 0.3346, 0.3904], ["O", 0.1568, 0.3768, 0.4799], ["Si", 0.5903, 0.8853, 0.4221], ["Sr", 0.6809, 0.5512, 0.4783], ["Sr", 0.3599, 0.0135, 0.49], ["O", 0.8131, 0.3919, 0.4047], ["O", 0.4128, 0.6591, 0.6033], ["N", 0.8575, 0.2807, 0.7598], ["O", 0.6334, 0.348, 0.5173], ["N", 0.2023, 0.7428, 0.6586], ["Sr", 0.9673, 0.4675, 0.5032], ["Si", 0.1553, 0.2575, 0.5457], ["O", 0.5018, 0.5901, 0.9836], ["Si", 0.5732, 0.9205, 0.0514], ["O", 0.1543, 0.5396, 0.9791], ["N", 0.5176, 0.3968, 0.1094], ["O", 0.5867, 0.9747, 0.5261], ["N", 0.9939, 0.67, 0.6056], ["Sr", 0.1415, 0.4144, 0.2698], ["Si", 0.907, 0.8094, 0.8916], ["Si", 0.8263, 0.4184, 0.7862], ["Sr", 0.9557, 0.2696, 0.9543], ["Si", 0.3778, 0.9221, 0.9958], ["Si", 0.3775, 0.3927, 0.1346], ["O", 0.7772, 0.1733, 0.4677], ["O", 0.3925, 0.8877, 0.6537], ["Sr", 0.4998, 0.4926, 0.7526], ["O", 0.2673, 0.149, 0.8571], ["Si", 0.0737, 0.7879, 0.6107], ["O", 0.0186, 0.2583, 0.5894], ["O", 0.0533, 0.5929, 0.3628], ["Sr", 0.7039, 0.7411, 0.2019], ["Si", 0.3255, 0.7807, 0.6149], ["O", 0.8825, 0.7006, 0.8039], ["O", 0.8742, 0.4567, 0.9079], ["O", 0.3529, 0.7415, 0.2543], ["Si", 0.9457, 0.6139, 0.2807], ["Si", 0.9637, 0.1542, 0.1758], ["O", 0.4659, 0.2716, 0.7455], ["Si", 0.4014, 0.6094, 0.2564], ["O", 0.8253, 0.6254, 0.3461], ["N", 0.4958, 0.9993, 0.9652], ["Si", 0.5589, 0.5288, 0.0936], ["O", 0.8022, 0.9011, 0.6377], ["O", 0.2981, 0.5073, 0.8198], ["O", 0.338, 0.2812, 0.2011], ["O", 0.2704, 0.9427, 0.2721], ["Sr", 0.2317, 0.5215, 0.6216], ["Si", 0.8843, 0.6397, 0.6817], ["O", 0.0658, 0.1766, 0.7798], ["Sr", 0.6081, 0.8258, 0.6706], ["N", 0.3699, 0.7923, 0.938], ["Sr", 0.1097, 0.9985, 0.8928], ["O", 0.9485, 0.5054, 0.1962], ["Sr", 0.7703, 0.3908, 0.1991], ["Si", 0.9556, 0.2056, 0.6977], ["N", 0.2404, 0.2692, 0.6622], ["Sr", 0.9778, 0.0776, 0.4503], ["O", 0.5271, 0.615, 0.2021], ["O", 0.0606, 0.2401, 0.2218], ["O", 0.6955, 0.4579, 0.7801], ["Si", 0.235, 0.4477, 0.9203], ["O", 0.6934, 0.5504, 0.092], ["Si", 0.4436, 0.6966, 0.4743], ["Si", 0.4921, 0.7213, 0.9319], ["O", 0.398, 0.4115, 0.5889], ["Si", 0.3915, 0.8798, 0.2531], ["N", 0.3233, 0.5071, 0.2077], ["Si", 0.1925, 0.2352, 0.789], ["O", 0.0258, 0.8878, 0.6981], ["O", 0.6808, 0.9458, 0.1239], ["O", 0.1556, 0.3483, 0.8637], ["O", 0.4262, 0.5865, 0.3913], ["Sr", 0.7191, 0.6179, 0.9094], ["O", 0.3164, 0.3781, 0.0077], ["O", 0.0377, 0.7979, 0.9381], ["Sr", 0.9732, 0.6, 0.0271], ["O", 0.9155, 0.0792, 0.6624], ["O", 0.3277, 0.7825, 0.4734], ["O", 0.8348, 0.7642, 0.9945], ["N", 0.5713, 0.7471, 0.4674], ["Sr", 0.4448, 0.204, 0.9311], ["O", 0.9613, 0.7335, 0.2158], ["N", 0.8802, 0.9432, 0.851], ["Si", 0.7231, 0.2942, 0.4291], ["O", 0.5487, 0.6967, 0.8144], ["O", 0.8955, 0.4991, 0.6976], ["Si", 0.3883, 0.2837, 0.6366], ["O", 0.4437, 0.8948, 0.1271], ["O", 0.0604, 0.8533, 0.4926], ["O", 0.4309, 0.1962, 0.541], ["Sr", 0.6416, 0.1555, 0.6158], ["O", 0.7131, 0.8823, 0.3616], ["Sr", 0.8542, 0.7928, 0.4746], ["Sr", 0.7137, 0.0748, 0.28], ["O", 0.648, 0.2744, 0.3179]]}, "notes_on_the_results": {"known_limit": "Against 12 measured cases on GaN and SiC, ten of this method's conduction edges were within about 0.8 eV, as often high as low. MgO's was about 3 eV too low, and that of an oxide of Al and Ti 1.5 eV too high. So a change in the barrier for electrons between insulators was no better than predicting none. "}, "run_times": ["r²SCAN and HSE06 on the channel's crystal in our DFT code (4 atoms): 11 s on 16 vCPUs (Intel Xeon).", "melt, quench and vibrations of the glass with PET-MAD, 6 runs (109 atoms): 3,058 to 3,167 s each on 4 vCPUs (AMD EPYC).", "r²SCAN relaxation of the glass in our DFT code, 6 runs (109 atoms): 121 to 418 s each on 16 vCPUs (AMD EPYC, Intel Xeon).", "levels of the glass in our DFT code, once with HSE06 and twice with dielectric-dependent PBE0, 6 runs (109 atoms): 290 to 366 s each on 16 vCPUs (Intel Xeon).", "melt and quench of the insulator on the channel with PET-MAD, 10 runs (294 atoms): 834 to 1,782 s each on 16 vCPUs (AMD EPYC, Intel Xeon).", "r²SCAN relaxation of the stack in our DFT code, 10 runs (384 atoms): 383 to 1,456 s each on 16 vCPUs (Intel Xeon)."]}